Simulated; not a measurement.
{"formula": "CaGeF", "space_group": "R-3m", "property": "refractive index and optical absorption", "method": {"name": "r²SCAN by independent particles, moved to HSE06's gap, without excitons, local fields, phonons or spin–orbit coupling", "program": "dft", "known_error": "In our tests on 54 crystals with direct gaps over 1.2 eV, it missed the refractive index measured below the gap by 3% on average, while Abbe numbers were about a quarter too high, and absorption near the edge was often only half the measured."}, "notes": ["The onsets share the error of HSE06's gap. In our tests on 150 semiconductors to which it gave 1 to 4 eV, HSE06 missed the measured gap by 0.3 eV on average, and was up to about 1 eV too narrow in ionic ones.", "Coordinates of k are in the reciprocal axes of the conventional cell.", "The remaining notes are on the crystal's structure and ground state.", "The gap in r²SCAN is typically 20 to 30% too narrow, by our tests."], "caution": "Some of these results are doubtful; see the notes after them.", "values": {"refractive_index_at_long_wavelengths": 2.93, "electronic_permittivity": 8.56, "refractive_index_at_589_nm": 3.65, "refractive_index_at_589_nm_by_polarisation": {"across c": 3.79, "along c": 3.33}, "birefringence_at_long_wavelengths": 0.365, "birefringence_at_589_nm": 0.456, "abbe_number": null, "onset_of_direct_absorption_at_1_per_μm_eV": 2.13, "onset_above_band_gap_eV": 0.35, "onset_of_direct_absorption_at_10_per_μm_eV": 2.34, "direct_absorption_at_589_nm_per_μm": 0.54, "efficiency_of_an_ideal_solar_cell_0.5_μm_thick_by_direct_absorption_percent": 16.4}, "structure": {"cell": {"a": 3.923, "c": 24.754}, "sites": [["Ca", "6c", 0, 0, 0.1038], ["Ge", "6c", 0, 0, 0.3546], ["F", "6c", 0, 0, 0.1978]], "relaxed_in": "r²SCAN", "starting_structure": "a calculated one from the Alexandria database"}, "ground_state": {"method": "r²SCAN", "program": "dft", "energy_above_hull_meV_per_atom": 55, "magnetic_order": "none"}, "notes_on_the_results": {"notes": ["Every transition is moved up by 0.38 eV, which makes the least direct gap 2.04 eV, as in HSE06. The band gap in HSE06 is 1.79 eV, and without phonons nothing is absorbed between the two.", "The transition across r²SCAN's least direct gap, at the zone-boundary point k = (0, 0, 1.5), is allowed: its Kane energy 2|p|²/m is 1.88 eV, as a mean over polarisations (0.00 across c and 5.6 along c). Another strong transition lies only 0.08 eV higher, and isn't counted.", "The polarisations' onsets lie close together: their spread, from where one reaches 1 per μm to where all do, is 0.07 eV.", "Up to 9 eV, the mean ε₂, smoothed by 0.1 eV, has peaks of 22 at 3.9 eV and 1.3 at 7.9 eV.", "Light of 589 nm lies above the direct gap, so the index there is the real part of a complex one, which we haven't tested and which can change fast with the wavelength. The mean index rises by 0.4976 from 656 to 486 nm, for an Abbe number of 5.3, which doesn't count, since the crystal absorbs at or near those wavelengths.", "Sunlight (AM1.5G) offers 20.0 mA/cm² above the band gap of 1.79 eV, of which a film 500 nm thick on a mirror, with no reflection at its front, absorbs 12.1 by direct transitions. With only the radiative loss of a perfect absorber with that gap, a film's efficiency would be 16.4%."]}, "run_times": {"this_property": ["HSE06 single point with band energies (6 atoms, 100 k-points, bands at 4 k-points): 13 s on 16 vCPUs (AMD EPYC).", "r²SCAN single point with independent-particle optics (6 atoms, 196 k-points, 64 bands, k·p interpolation between the k-points): 25 s on 4 vCPUs (AMD EPYC).", "r²SCAN single point with independent-particle optics (6 atoms, 196 k-points, 1 k-point for the optics, 21 empty bands): 7 s on 4 vCPUs (AMD EPYC).", "Together these used 5.6 vCPU-minutes."]}}